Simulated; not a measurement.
{"formula": "Rb3Ta2AsS11", "space_group": "Cc", "property": "relaxed structure and ground state", "method": {"name": "vdW-DF-cx", "program": "VASP 6.6.1", "in_general": "The crystal is relaxed with density functional theory in VASP, a plane-wave PAW code, using vdW-DF-cx, a nonlocal van der Waals functional, with spin. DFT starts from a learned potential's guess (PET-MAD or PET-OMat) where that lies near the starting structure, and from the starting structure too where the guess goes far. A few collinear magnetic orders are tried wherever a moment survives, and the relaxation keeps the starting symmetry unless such an order lowers it. All this is at 0 K, for perfectly ordered crystals, without zero-point energy, spin–orbit coupling or a Hubbard U. VASP gives the energies, forces and stresses, and our own optimiser moves the atoms and the cell, with the stress corrected for the finite cutoff."}, "structure": {"cell": {"a": 14.412, "b": 12.776, "c": 9.541, "beta": 98.97}, "sites": [["Rb", "4a", 0, 0.0669, 0], ["Rb", "4a", 0.1157, 0.419, 0.7573], ["Rb", "4a", 0.2475, 0.0768, 0.6669], ["Ta", "4a", 0.2, 0.2309, 0.2759], ["Ta", "4a", 0.3835, 0.2953, 0.088], ["As", "4a", 0.4659, 0.1614, 0.824], ["S", "4a", 0.0319, 0.1666, 0.6776], ["S", "4a", 0.0947, 0.3072, 0.0753], ["S", "4a", 0.1174, 0.3413, 0.4308], ["S", "4a", 0.1319, 0.0823, 0.3296], ["S", "4a", 0.2028, 0.2108, 0.0184], ["S", "4a", 0.2965, 0.4597, 0.036], ["S", "4a", 0.3041, 0.4062, 0.2441], ["S", "4a", 0.3318, 0.2519, 0.4726], ["S", "4a", 0.3666, 0.1681, 0.2984], ["S", "4a", 0.3995, 0.3206, 0.8345], ["S", "4a", 0.3965, 0.106, 0.0139]], "relaxed_in": "vdW-DF-cx", "starting_structure": "a measured one from the Crystallography Open Database", "before_relaxation": {"space_group": "Cc", "cell": {"a": 14.44, "b": 12.801, "c": 9.569, "beta": 99.29}, "sites": [["Rb", "4a", 0, 0.0663, 0], ["Rb", "4a", 0.1193, 0.4194, 0.7569], ["Rb", "4a", 0.2507, 0.0773, 0.6703], ["Ta", "4a", 0.2014, 0.2295, 0.277], ["Ta", "4a", 0.3872, 0.2915, 0.0916], ["As", "4a", 0.4683, 0.1561, 0.8298], ["S", "4a", 0.0332, 0.1669, 0.6801], ["S", "4a", 0.0978, 0.3037, 0.073], ["S", "4a", 0.1197, 0.3425, 0.4296], ["S", "4a", 0.1335, 0.0831, 0.33], ["S", "4a", 0.2045, 0.2077, 0.0213], ["S", "4a", 0.3, 0.4543, 0.0349], ["S", "4a", 0.306, 0.4042, 0.241], ["S", "4a", 0.3334, 0.2501, 0.4741], ["S", "4a", 0.3675, 0.1667, 0.303], ["S", "4a", 0.4019, 0.3134, 0.838], ["S", "4a", 0.4046, 0.1026, 0.0206]]}}, "values": {"volume_Å3_per_atom": 25.52, "density_g_per_cm3": 4.0, "formation_energy_eV_per_atom": -0.907, "band_gap_eV": 1.77, "least_direct_gap_eV": 1.85, "magnetic_order": "none"}, "measured": ["Measured at 100 K: a = 14.440 Å, b = 12.801 Å, c = 9.569 Å and β = 99.29° (Bera et al., Journal of the American Chemical Society, 2008; COD 4101694). The relaxed volume is 0.6% smaller. In the measured cell, the relaxed fractional coordinates put every atom within 0.10 Å of its measured place."], "notes_on_the_results": {"notes": ["Relaxed Rb₃Ta₂AsS₁₁: space group Cc, 34 atoms in the primitive cell, 25.52 Å³ per atom, 4.00 g/cm³", "Neighbours: Rb1 has 11 S at 3.29 to 3.97 Å [1 more S at 4.21 Å]. Rb2 has 11 S at 3.27 to 3.92 Å and 1 As at 3.88 Å [1 more S at 4.23 Å]. Rb3 has 10 S at 3.18 to 3.99 Å and 1 As at 3.44 Å [2 more S at 4.31 to 4.32 Å]. Ta1 has 7 S at 2.23 to 2.74 Å [distorted TaS₇ pentagonal bipyramid]. Ta2 has 7 S at 2.23 to 2.80 Å [distorted TaS₇ pentagonal bipyramid]. As has 3 S (2 at 2.26 and 1 at 2.31 Å) and 2 Rb at 3.44 and 3.88 Å. S1 and S4 have 1 Ta at 2.23 Å and 4 Rb at 3.18 to 3.49 Å. S2 and S6 have 1 S at 2.09 to 2.12 Å, 1 Ta at 2.45 to 2.46 Å (S–S–Ta 65°) and 3 Rb (2 at 3.30 to 3.46 and 1 at 3.90 to 3.92 Å). S3 has 1 As at 2.26 Å, 1 Ta at 2.48 Å (As–S–Ta 104°) and 2 Rb at 3.27 and 3.48 Å. S5 has 1 S at 2.12 Å, 2 Ta at 2.48 and 2.80 Å and 4 Rb at 3.43 to 3.96 Å. S7 and S9 have 1 S at 2.09 to 2.10 Å, 2 Ta at 2.46 to 2.74 Å and 2 Rb at 3.45 to 3.84 Å. S8 has 1 S at 2.10 Å, 1 Ta at 2.47 Å (S–S–Ta 66°) and 2 Rb at 3.26 and 3.33 Å. S10 and S11 have 1 As at 2.26 to 2.31 Å, 1 Ta at 2.49 to 2.54 Å (As–S–Ta 89 to 92°) and 3 Rb at 3.63 to 3.99 Å. The shortest Ta–Ta distance is 3.52 Å.", "Formation energy: −0.907 eV per atom, from bcc Rb (space group Im-3m), bcc Ta (space group Im-3m), grey As (space group R-3m) and orthorhombic S₈ (space group Fddd).", "Magnetism: no moments survive from a start with parallel spins.", "Band gap (vdW-DF-cx): 1.77 eV, indirect, from Γ to a point near k = (0.85, 0, −0.58). The least direct gap is 1.85 eV, at a point near k = (0.69, 0.08, 0.39). Here k is in the reciprocal axes of the conventional cell."]}, "run_times": {"this_calculation": ["The learned potential PET-MAD, first guess at the structure, which DFT may not use (34 atoms): 19 s on 4 vCPUs (AMD EPYC).", "VASP, vdW-DF-cx single point, 2 runs (34 atoms): 3.4 min (9 k-points, spin-polarised, light settings) and 4.7 min (24 k-points) on 32 vCPUs (AMD EPYC).", "The learned potential PET-OMat, finite-difference Hessian to precondition DFT's relaxation (34 atoms): 16 s on 4 vCPUs (Intel Xeon).", "VASP, vdW-DF-cx relaxation (34 atoms, 9 k-points, 6 steps): 18 min on 32 vCPUs (AMD EPYC).", "VASP, vdW-DF-cx single point with band energies (34 atoms, 12 k-points, bands at 148 k-points): 29 min on 32 vCPUs (AMD EPYC).", "Together these used 30 vCPU-hours."]}}